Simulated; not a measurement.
{"reaction": "Bi(OSiMe3)3 → Bi(OSiMe3)2 + OSiMe3", "what": "Loss of OSiMe3 from tris(trimethylsiloxo)bismuth as a radical, in the gas", "ligands": {"OSiMe3": "trimethylsiloxo"}, "about": "Each species is calculated as one uncharged molecule in vacuum, in its lowest form found, whatever its form in a real solid, liquid or vapour. Molecules are chosen to fill series, and some have never been made.", "series": ["Loss of OSiMe3 from M(OSiMe3)3 as a radical, in the gas", "Loss of X from BiX3 as a radical, in the gas", "Loss of OSiMe3 from Bi(OSiMe3)Z2 as a radical, in the gas"], "method": {"program": "The DFT code, in Gaussian basis sets, with all electrons and scalar relativity (X2C).", "structures": "Shapes, conformers and spins were searched with the learned potential OrbMol-v2. The lowest few of each spin were then relaxed in PBE0-D3(BJ), which also gave the harmonic vibrations. That used x2c-TZVPPall on C and H, and the energies' basis on other atoms.", "energies": "Single points on those structures, each with a search for lower electronic states, in x2c-TZVPPall (quadruple zeta from K on) with added diffuse functions, and with no counterpoise correction. Open shells are unrestricted, and so is a singlet where that lowers it. Each species has the spin that is lowest in ωB97M-V, which is the main method. ωB97M(2) is a double hybrid.", "CCSD(T)": "On restricted Hartree–Fock orbitals, in x2c-TZVPPall, plus MP2's change on going to x2c-QZVPPall with added diffuse functions. Hf to Hg instead have cc-pwCVTZ-PP and cc-pwCVQZ-PP, with core potentials. The valence is correlated, with any shells just under it, and the rest is frozen. It isn't extrapolated to a complete basis.", "thermal_terms": "An ideal gas at 1 bar, of rigid rotors with PBE0-D3(BJ)'s unscaled harmonic vibrations. The entropy of modes under about 100 cm⁻¹ is damped by Grimme's formula. Only one conformer counts, so entropies and free energies of floppy molecules are rough. All the methods share these terms, and the spin–orbit shift.", "charges_and_bond_orders": "Intrinsic charges and spin populations come from the DFT code's own form of intrinsic atomic orbitals, and bond orders are Wiberg–Mayer indices in similar orbitals.", "spin_orbit_coupling": "Its shift is that of self-consistent two-component PBE0, in a triple-zeta basis with spin–orbit core potentials on heavy atoms. A light degenerate radical has its first-order lowering instead, and a free F, Cl or Br atom has its hydride's shift plus that lowering (an atom's from the DFT code's built-in PBE atom)."}, "check_against_measurements": "This reaction counts as unchecked, as the check had too few cases like it. On 36 measured main-group bond enthalpies (nearly all to H, halogens or alkyls, and none of them to Ga or In), ωB97M-V is off by a mean of 10 kJ/mol (3.1%), and passes the marks that were set beforehand.", "check_of_the_search": "Of 139 random reactions that were searched again, with 2.5 times the effort and other random starts, 0 of 263 species and 2 of 32 saddles came out over 4 kJ/mol lower. The largest fall in a barrier was 41 kJ/mol (13%). The reaction enthalpies moved by a mean of 0.1 kJ/mol (0.04%). That leaves out 1 whose repeat hadn't ended.", "products_less_reactants": {"enthalpy_at_298_K_kJ_per_mol": {"ωB97M-V": 349.8, "PBE0-D3(BJ)": 341.6, "r²SCAN-D4": 338.1, "ωB97M(2)": 360.9, "CCSD(T)": 362.7}, "agreement": "The 5 values agree on its sign. They span 25 kJ/mol, or 7% of ωB97M-V's.", "its_parts_kJ_per_mol": {"ωB97M-V electronic energy": 375.3, "spin–orbit shift": -18.2, "PBE0-D3(BJ) zero-point energy": -7.7, "heating to 298 K": 0.4}, "PBE0-D3(BJ)_entropy_at_298_K_J_per_mol_K": 206, "ωB97M-V_Gibbs_energy_at_1_bar_kJ_per_mol": {"298 K": 288, "500 K": 244, "700 K": 200}, "D3(BJ)_dispersion's_part_of_PBE0's_value_kJ_per_mol": 25.1}, "the_broken_bond_in_PBE0-D3(BJ)": {"ligand": "OSiMe3", "distances_Å": {"Bi–O": 2.038}, "bond_order": 0.73, "relaxed_force_constant_N_per_m": 277, "ligand's_intrinsic_charge_e": -0.5, "ligand's_Bader_charge_e": -0.62, "electronic_energy_to_part_the_unrelaxed_fragments_kJ_per_mol": 372, "their_relaxation_afterwards_kJ_per_mol": {"the rest": -3, "the ligand": -3}}, "ceilings_on_the_rate": {"method": "A rough ceiling, as no path was searched: the equilibrium constant, times the rate at which the two products would rejoin if every collision of hard spheres 5 Å across did so, and at most kT/h. A barrier to rejoining, a change of spin or the need to line up makes the real rate lower, perhaps by powers of ten. It's the forward rate alone, in the high-pressure limit, so a small molecule at a reactor's pressure can be far slower, and a surface far faster. The rates aren't checked against measurements, and an error of 10 kJ/mol changes one 8-fold at 300 °C. The methods share their entropies, whose error can be tenfold too, and isn't in the spread.", "200 °C": {"log10_of_the_rate_per_s": {"ωB97M-V": -17.9, "PBE0-D3(BJ)": -17.0, "r²SCAN-D4": -16.7, "ωB97M(2)": -19.2, "CCSD(T)": -19.4}, "spread_across_methods_in_powers_of_ten": 2.7, "in_ωB97M-V": {"set_by": "the products' parting", "ΔH_kJ_per_mol": 348, "log10_of_the_prefactor_of_exp(−ΔH/RT)_per_s": 20.5}}, "300 °C": {"log10_of_the_rate_per_s": {"ωB97M-V": -11.2, "PBE0-D3(BJ)": -10.4, "r²SCAN-D4": -10.1, "ωB97M(2)": -12.2, "CCSD(T)": -12.3}, "spread_across_methods_in_powers_of_ten": 2.2, "in_ωB97M-V": {"set_by": "the products' parting", "ΔH_kJ_per_mol": 347, "log10_of_the_prefactor_of_exp(−ΔH/RT)_per_s": 20.4}}, "400 °C": {"log10_of_the_rate_per_s": {"ωB97M-V": -6.4, "PBE0-D3(BJ)": -5.8, "r²SCAN-D4": -5.5, "ωB97M(2)": -7.3, "CCSD(T)": -7.4}, "spread_across_methods_in_powers_of_ten": 1.9, "in_ωB97M-V": {"set_by": "the products' parting", "ΔH_kJ_per_mol": 345, "log10_of_the_prefactor_of_exp(−ΔH/RT)_per_s": 20.4}}}, "species": [{"species": "Bi(OSiMe3)3", "name": "tris(trimethylsiloxo)bismuth", "formula": "C9H27BiO3Si3", "spin": "singlet", "starts_relaxed": {"by the learned potential": 48, "by DFT, until clearly higher": 2}, "in_PBE0-D3(BJ)": {"bonds_to_the_centre": [{"ligand": "OSiMe3", "count": 3, "distances_Å": {"Bi–O": 2.038}, "bond_order": 0.73, "relaxed_force_constant_N_per_m": 277, "ligand's_intrinsic_charge_e": -0.5}], "angles_degrees": {"O–Bi–O": [96]}, "centre's_charge_e": {"intrinsic": 1.52, "Bader": 1.88}, "dipole_moment_D": 1.99, "highest_filled_level_eV": -7.54, "orbital_gap_eV": 6.74, "zero_point_energy_kJ_per_mol": 905.7, "entropy_at_298_K_J_per_mol_K": 767, "strongest_harmonic_infrared_bands_[cm⁻¹,km/mol]": [[763, 135], [860, 368], [900, 1669], [974, 311], [1268, 291]], "atoms_Å": "Bi 0.000 0.000 0.000; C 1.763 3.671 -0.979; Si 1.501 2.956 0.725; C 2.947 3.369 1.831; C -0.092 3.639 1.434; O 1.412 1.307 0.670; H 2.639 3.237 -1.466; H 1.907 4.753 -0.928; H 0.892 3.471 -1.606; H 3.872 2.954 1.426; H 3.076 4.451 1.922; H 2.805 2.959 2.833; H -0.052 4.727 1.519; H -0.291 3.235 2.430; H -0.936 3.391 0.785; C 0.569 1.241 -3.963; Si -1.043 1.122 -3.029; C -1.848 -0.525 -3.410; C -2.171 2.533 -3.501; O -0.798 1.247 -1.400; H 1.204 0.388 -3.720; H 0.393 1.241 -5.041; H 1.113 2.153 -3.709; H -2.792 -0.642 -2.872; H -2.060 -0.625 -4.478; H -1.185 -1.348 -3.129; H -1.709 3.492 -3.260; H -2.386 2.523 -4.572; H -3.121 2.473 -2.964; C 3.414 -1.876 0.370; Si 2.856 -1.277 -1.314; C 3.140 -2.591 -2.609; C 3.799 0.275 -1.749; O 1.229 -0.996 -1.284; H 4.481 -2.109 0.374; H 2.876 -2.779 0.669; H 3.243 -1.105 1.125; H 2.796 -2.247 -3.588; H 4.201 -2.838 -2.694; H 2.597 -3.506 -2.366; H 3.669 1.022 -0.964; H 3.450 0.706 -2.689; H 4.867 0.066 -1.849"}}, {"species": "Bi(OSiMe3)2", "name": "bis(trimethylsiloxo)bismuth", "formula": "C6H18BiO2Si2", "spin": "doublet", "⟨S²⟩_in_ωB97M-V": 0.753, "starts_relaxed": {"by the learned potential": 32, "by DFT, until clearly higher": 3}, "in_PBE0-D3(BJ)": {"bonds_to_the_centre": [{"ligand": "OSiMe3", "count": 2, "distances_Å": {"Bi–O": 2.047}, "bond_order": 0.78, "relaxed_force_constant_N_per_m": 276, "ligand's_intrinsic_charge_e": -0.49}], "angles_degrees": {"O–Bi–O": [98]}, "centre's_charge_e": {"intrinsic": 0.99, "Bader": 1.25}, "centre's_intrinsic_spin_population": 0.91, "dipole_moment_D": 1.56, "highest_filled_level_eV": -5.41, "orbital_gap_eV": 2.95, "zero_point_energy_kJ_per_mol": 602.6, "entropy_at_298_K_J_per_mol_K": 606, "strongest_harmonic_infrared_bands_[cm⁻¹,km/mol]": [[858, 172], [899, 800], [964, 567], [1271, 146], [1278, 97]], "atoms_Å": "Bi 0.000 0.000 0.000; C 1.440 4.360 -0.752; Si 1.725 2.927 0.414; C 1.973 3.575 2.150; C 3.227 1.945 -0.115; O 0.383 1.969 0.406; H 2.288 5.050 -0.738; H 1.301 4.020 -1.780; H 0.547 4.919 -0.461; H 1.094 4.129 2.486; H 2.834 4.245 2.202; H 2.143 2.755 2.852; H 3.443 1.144 0.596; H 4.112 2.585 -0.169; H 3.079 1.490 -1.097; C -0.299 -0.480 -4.582; Si 0.272 0.776 -3.322; C -1.095 2.011 -2.994; C 1.797 1.649 -3.959; O 0.666 -0.024 -1.935; H -1.192 -1.005 -4.233; H -0.542 -0.003 -5.535; H 0.478 -1.225 -4.766; H -1.324 2.587 -3.894; H -2.014 1.506 -2.684; H -0.817 2.713 -2.205; H 1.593 2.148 -4.910; H 2.152 2.404 -3.255; H 2.608 0.935 -4.121"}}, {"species": "OSiMe3", "name": "trimethylsiloxyl radical", "formula": "C3H9OSi", "smiles": "C[Si](C)(C)[O]", "spin": "doublet", "⟨S²⟩_in_ωB97M-V": 0.754}], "run_times": ["search over shapes, conformers and spins, with the learned potential OrbMol-v2, 3 runs (14 to 43 atoms): 21 to 760 s each on 4 vCPUs (AMD EPYC).", "PBE0-D3(BJ) relaxations and vibrations, in the DFT code, 2 runs (29 to 43 atoms): 837 to 1,391 s each on 16 vCPUs (AMD EPYC).", "single points in four functionals, with PBE0's charges and bond orders, in the DFT code, 2 runs (29 to 43 atoms): 146 to 436 s each on 16 vCPUs (AMD EPYC).", "PBE0-D3(BJ) relaxations and vibrations, in the DFT code (14 atoms): 65 s on 4 vCPUs (AMD EPYC).", "single points in four functionals, with PBE0's charges and bond orders, in the DFT code (14 atoms): 90 s on 4 vCPUs (AMD EPYC).", "PBE0 single points without and with spin–orbit coupling, in the DFT code (43 atoms): 45 s on 16 vCPUs (AMD EPYC).", "CCSD(T) in a triple-zeta basis, and MP2 in a quadruple-zeta one, in the DFT code, 2 runs (29 to 43 atoms): 139 to 224 s each on one H200.", "PBE0 single points without and with spin–orbit coupling, in the DFT code (29 atoms): 184 s on 8 vCPUs (AMD EPYC).", "PBE0 single points without and with spin–orbit coupling, in the DFT code (14 atoms): 49 s on 4 vCPUs (AMD EPYC).", "CCSD(T) in a triple-zeta basis, and MP2 in a quadruple-zeta one, in the DFT code (14 atoms): 172 s on 16 vCPUs (AMD EPYC).", "PBE0-D3(BJ) single points of the two unrelaxed fragments, in the DFT code (29 atoms): 26 s on 16 vCPUs (AMD EPYC)."]}